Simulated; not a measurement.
{"formula": "LaIrIn2Bi", "space_group": "P4/mmm", "property": "electric field gradients and quadrupole couplings", "method": {"name": "r²SCAN+rVV10", "program": "dft", "known_error": "These runs use's own PAW data, which differ from the ground state's."}, "notes": ["Spin–orbit coupling is left out, which can move the gradients at and beside Ir, In and Bi. In our tests it moved some heavy elements' by next to nothing, and Bi's in Bi₂Se₃ by over half."], "caution": "Some of these results are doubtful; see the notes after them.", "values": {"sites": {"La": {"Vzz_1e21_V_per_m2": -0.11, "asymmetry": 0.0, "isotope": "139La", "quadrupole_coupling_size_MHz": 0.559, "highest_NQR_line_MHz": 0.12}, "Ir": {"Vzz_1e21_V_per_m2": 60.9, "asymmetry": 0.0, "isotope": "191Ir", "quadrupole_coupling_size_MHz": 1201, "highest_NQR_line_MHz": 601}, "In": {"Vzz_1e21_V_per_m2": -41.4, "asymmetry": 0.11, "isotope": "115In", "quadrupole_coupling_size_MHz": 774, "highest_NQR_line_MHz": 129}, "Bi": {"Vzz_1e21_V_per_m2": 29.9, "asymmetry": 0.0, "Vzz_axis": "along c", "isotope": "209Bi", "quadrupole_coupling_size_MHz": 305, "highest_NQR_line_MHz": 50.8}}}, "structure": {"cell": {"a": 5.136, "c": 5.435}, "sites": [["La", "1a", 0, 0, 0], ["Ir", "1b", 0, 0, 0.5], ["In", "2e", 0, 0.5, 0.5], ["Bi", "1c", 0.5, 0.5, 0]], "relaxed_in": "r²SCAN+rVV10", "starting_structure": "a calculated one from the Alexandria database"}, "ground_state": {"method": "r²SCAN+rVV10", "program": "dft", "energy_above_hull_meV_per_atom": 134, "magnetic_order": "none"}, "notes_on_the_results": {"notes": ["The gradients are for atoms at rest. Vzz is the tensor's principal value of largest size. A coupling is the size of eQVzz/h, for the isotope's tabulated quadrupole moment Q (Stone, IAEA, INDC(NDS)-0833, 2021, and for Bi arXiv:2503.19488).", "By Löwdin's projections in the DFT code, Bi's p orbital along the axis of Vzz holds 1.07 electrons, and the two across it 1.20 each on average. These counts move charge from anions to cations, so they compare only between sites with like neighbours, and to about 0.03 electron. In our tests an imbalance of under 0.2 electron followed the gradient poorly.", "The gradient at Ir is less sure than the known error says.", "At La, Ir and In, a coarser mesh of k-points may change the gradient by up to a quarter, or by 0.04 × 10²¹ V/m² where it is small.", "The remaining notes are on the crystal's structure and ground state.", "Spin–orbit coupling takes the ground state's density of states at the Fermi level from 0.62 to 0.87 per eV per atom. So large a change may come from a sharp peak, and is then unreliable."]}, "run_times": {"this_property": ["r²SCAN+rVV10 single point with electric field gradients (5 atoms, 2,816 k-points): 89 s on 4 vCPUs (Intel Xeon).", "r²SCAN+rVV10 single point with electric field gradients on a coarser k-mesh as a check (5 atoms, 1,296 k-points): 15 s on 4 vCPUs (Intel Xeon).", "r²SCAN+rVV10 single point (5 atoms, 588 k-points): 18 s on 4 vCPUs (AMD EPYC).", "Together these used 8.1 vCPU-minutes."]}}